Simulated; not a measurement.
{"formula": "MgZnSe2", "space_group": "I-42d", "property": "point defect", "of": {"defect": "F on Se's site"}, "method": {"name": "HSE06 supercell at one k-point, with the atoms held where r²SCAN+rVV10 left them after a search in PBEsol, and corrected for its size", "program": "VASP 6.6.1, with our DFT code for the band gap and the permittivities, and pydefect 0.10.1 for the correction", "known_error": "Twenty donors' levels were 0.13 eV from measured ones on average, but the eight deeper than 0.1 eV were 0.3 off and the worst 1.2."}, "notes": ["Charges from +1 to −1 were calculated, in a supercell of 48 atoms whose images lie 10.8 Å apart. There, at one mean-value k-point, away from Γ, VASP relaxed ten defect structures with PBEsol, and then, with r²SCAN+rVV10, the best at each charge that the defect held. A relaxation stops, often at its first step in the second functional, once it is predicted to gain under 4 meV more in the first or 8 meV in the second, and that gain is counted. One that runs out of steps may have up to 50 meV left. The size correction (after Kumagai and Oba) uses a static permittivity of 7.8 to 7.9 by axis.", "Only the nearest neighbours are listed, so longer bonds may be left out.", "The remaining notes are on the crystal's structure and ground state.", "The gap in r²SCAN+rVV10 is typically 20 to 30% too narrow, by our tests."], "caution": "Some of these results are doubtful; see the notes after them.", "values": {"host_band_gap_eV": 3.06, "stable_charges": [1, -1], "transition_levels": [{"charges": "+1/-1", "above_valence_band_eV": 2.44, "below_conduction_band_eV": 0.62}]}, "structure": {"cell": {"a": 5.8, "c": 11.514}, "sites": [["Mg", "4a", 0, 0, 0], ["Zn", "4b", 0, 0, 0.5], ["Se", "8d", 0.2657, 0.25, 0.125]], "relaxed_in": "r²SCAN+rVV10", "starting_structure": "a calculated one from the Alexandria database"}, "ground_state": {"method": "r²SCAN+rVV10", "program": "our DFT code", "energy_above_hull_meV_per_atom": 25, "magnetic_order": "none"}, "notes_on_the_results": {"notes": ["VASP then ran HSE06 on three of the defect's structures and on the perfect cell, with the atoms held. Those are the states that were stable in r²SCAN or might become so, and the hybrid hasn't tested any other charge. The valence-band top is the perfect cell's highest level, moved by r²SCAN's step from its k-point to the true top, and the gap of 3.1 eV is HSE06's by our DFT code.", "As the Fermi level rises through the gap, the defect's charge goes from +1 to −1. (+1/−1) lies 2.44 eV above the valence-band top and 0.62 eV below the conduction-band bottom. It takes more than one electron at once (negative U), and there the charge 0 lies 0.47 eV higher.", "Counting from the valence-band top, the study from r²SCAN+rVV10's energies, in the same gap, has (+1/−1) at 2.29 eV.", "At a charge of +1, it has 2 Mg at 1.91 Å, where Se had 2 Zn at 2.45 Å and 2 Mg at 2.56 Å (of which 2 Zn are now 3.51 to 3.60 Å away), and lies 0.8 Å off the site. At a charge of −1, it has 2 Mg at 1.88 Å, where Se had 2 Zn at 2.45 Å and 2 Mg at 2.56 Å (of which 2 Zn are now 2.96 to 3.15 Å away), and lies 1.3 Å off the site, and one Zn atom has moved 1.0 Å towards the defect's site.", "HSE06 often makes so wide a gap too narrow, by a few tenths of an eV or, in the widest, by over 2 eV, so levels may lie further from one edge or both than is given, and one just inside the true gap may be missed.", "Another form of this crystal is 1 meV per atom lower, so this one may be unstable to a distortion that this supercell can't hold."]}, "run_times": {"this_property": ["Our DFT code, r²SCAN single point, 2 runs (8 atoms): 7 s (75 k-points) and 12 s (200 k-points) on 4 vCPUs (AMD EPYC).", "Our DFT code, r²SCAN single point with band energies, 3 runs (8 atoms): from 9 s (75 k-points, bands at 3 k-points) to 16 s (75 k-points, bands at 49 k-points) on 4 vCPUs (AMD EPYC), summing to 34 s.", "Our DFT code, HSE06 single point (8 atoms, 75 k-points): 32 s on 16 vCPUs (AMD EPYC).", "Our DFT code, r²SCAN DFPT Γ-point phonons, permittivity and Born charges with their ground state (8 atoms, 75 k-points, further k-points of its own for the field's response): 28 s on 16 vCPUs (AMD EPYC).", "pydefect, finite-size charge corrections, 11 runs: 2 to 5 s each on 4 vCPUs (AMD EPYC), summing to 37 s.", "Its runs, timed or not, include those on the perfect crystal, and the semilocal search for the defect's structures."]}}